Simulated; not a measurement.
{"material": "amorphous Si₉₁Al₉ oxide", "family": "silicate glasses and oxynitrides", "design": {"base": "Si", "second": "Al", "second_percent": 9, "third": null, "third_percent": 0, "fourth": null, "fourth_percent": 0, "nitrogen": 0}, "nominal_atomic_percent": {"Al": 3.05, "O": 66.16, "Si": 30.8}, "method": "One cell of this glass, which learned potentials quenched from the melt and DFT then relaxed. One cell's values scatter about the glass's. Springs kept the hot anions from pairing. So fast a quench leaves more disorder than a real glass has, and the composition may really crystallise or unmix. VASP then calculated the cells in r²SCAN+rVV10 at one k-point, without spin. A cell counts as relaxed if no force is over 0.15 eV/Å. A learned potential proposes how the ions follow a strain or a field, and directions in which it slides are pinned. That can leave one cell's modulus a fifth too high. The moduli are Voigt's averages, an upper bound. Neighbours are counted within 1.32 times the cation's usual distance to its three nearest anions, and their means are over the cations. The mean bond length averages each kind of bond's median. The formation energy is from the elements' crystals and molecules, whose runs had their own cutoff and k-meshes, with no correction. The electrons' responses are plain r²SCAN's. The spectrum is of independent electrons on a finer mesh, with the empty bands raised by HSE06's shift. Tauc's line is fitted where α is 30,000 to 200,000 per cm, and no gap is given where it ends well below the cells' lowest transitions. The index is at 633 nm, from ε∞ in a finite field, with that spectrum's dispersion.", "check_against_measurements": {"summary": "Against measurements on dense films and bulk glasses of oxides and oxynitrides, this method's mean error, and its root-mean-square error in a change, were: density 1% low and 5% (45 cases); Young's modulus 18% low and 21% (29 cases); index 1% high and 3% (34 cases); dielectric constant κ 3% low and 37% (76 cases); Tauc gap 13% low and 23% (31 cases, and 1 with no value). Over amorphous materials of all sorts, they were 1% high and 2% for 50 bond lengths, and 1% high and 13% for 53 coordination numbers. No formation energy or thermal conductivity was compared.", "properties": {"density": {"bar": "met", "least_change_taken_as_resolved": "12%"}, "Young's modulus": {"bar": "missed, with an error in a change of 21% (23% among films), against a bar of 11% and 64% for predicting no change", "least_change_taken_as_resolved": "26%"}, "refractive index": {"bar": "missed, with an error in a change of 4.1% among films, against a bar of 3.5% and 19% for predicting no change", "least_change_taken_as_resolved": "7%"}, "dielectric constant κ": {"bar": "missed, with an error in a change of 37% (45% among films), against a bar of 15% and 90% for predicting no change", "least_change_taken_as_resolved": "45%"}, "Tauc gap": {"bar": "missed, with an error in a change of 23%, against a bar of 9% and 39% for predicting no change", "least_change_taken_as_resolved": "26%"}, "mean bond length": {"bar": "missed, with an error in a change of 2.7% among films, against a bar of 2% and 22% for predicting no change", "least_change_taken_as_resolved": "4%"}, "mean coordination number": {"bar": "missed, with an error in a change of 13% (15% among films), against a bar of 10% and 69% for predicting no change", "least_change_taken_as_resolved": "17%"}}}, "atoms_in_the_cell": {"Al": 4, "O": 66, "Si": 30}, "density_g_per_cm3": 2.155, "youngs_modulus_gpa": 65.072, "mean_coordination": 4.0, "mean_bond_length_angstrom": 1.632, "formation_energy_ev_per_atom": -2.986, "bulk_modulus_gpa": 33.831, "shear_modulus_gpa": 27.587, "failures": [], "structure_from_the_learned_potential": {"cubic_cell_side_angstrom": 11.587, "positions_angstrom": {"Al": [[8.152, 4.633, 2.285], [10.608, 4.111, 8.487], [8.451, 1.3, 7.625], [4.925, 6.487, 11.214]], "O": [[8.309, 6.398, 1.518], [4.085, 9.614, 6.47], [7.591, 10.917, 3.846], [0.742, 3.526, 0.67], [1.11, 4.288, 5.197], [9.507, 5.397, 8.221], [8.37, 6.527, 10.444], [2.554, 0.978, 9.347], [5.218, 3.435, 5.977], [4.708, 0.487, 0.439], [1.255, 10.381, 10.007], [6.485, 2.269, 11.325], [8.483, 0.592, 9.158], [3.002, 4.918, 6.788], [4.693, 3.892, 8.521], [8.433, 5.58, 3.764], [8.342, 8.73, 0.458], [3.583, 6.348, 0.631], [1.259, 7.115, 1.506], [6.761, 1.95, 4.183], [9.856, 0.136, 6.737], [10.804, 5.791, 0.608], [10.868, 4.015, 10.18], [8.307, 9.555, 9.412], [9.909, 9.996, 4.737], [7.001, 0.823, 1.803], [6.629, 4.149, 1.676], [9.926, 2.447, 7.691], [4.859, 6.454, 9.456], [4.679, 1.008, 5.369], [2.256, 8.129, 10.855], [3.614, 9.487, 9.098], [0.133, 0.572, 8.42], [6.071, 9.382, 8.121], [0.881, 6.666, 6.44], [1.385, 5.646, 10.86], [4.311, 3.001, 1.038], [3.208, 2.29, 7.219], [10.893, 9.015, 6.948], [4.125, 1.07, 2.846], [11.099, 1.414, 1.607], [6.22, 7.363, 0.247], [2.295, 2.048, 4.389], [7.003, 11.214, 11.037], [8.217, 8.332, 3.54], [4.665, 0.066, 8.076], [9.576, 10.201, 2.191], [9.645, 10.8, 11.202], [7.806, 7.384, 8.017], [2.194, 1.366, 1.121], [2.315, 11.414, 6.988], [10.902, 8.541, 0.583], [9.15, 1.299, 3.369], [11.317, 2.763, 3.735], [0.423, 1.224, 10.846], [9.402, 3.496, 2.009], [1.373, 8.323, 8.37], [1.592, 9.116, 5.803], [2.846, 11.008, 4.472], [7.039, 1.611, 6.733], [5.517, 4.679, 10.957], [0.537, 4.347, 7.716], [7.035, 4.978, 8.77], [8.317, 9.668, 6.806], [0.351, 1.8, 6.044], [10.459, 7.191, 2.816]], "Si": [[0.894, 2.741, 4.821], [8.369, 10.974, 10.191], [1.101, 0.364, 9.699], [9.805, 10.041, 6.331], [0.118, 4.72, 11.33], [10.219, 2.286, 2.653], [5.957, 2.013, 5.597], [11.013, 1.277, 7.203], [5.521, 5.007, 9.289], [3.24, 0.833, 7.893], [4.016, 3.684, 7.068], [6.313, 0.757, 0.341], [2.712, 10.26, 5.895], [8.239, 6.076, 8.87], [7.789, 7.257, 0.176], [7.609, 8.964, 8.091], [4.627, 10.014, 7.957], [9.681, 9.595, 0.698], [8.867, 6.937, 3.052], [3.459, 0.917, 4.286], [0.768, 8.226, 6.883], [8.798, 9.861, 3.564], [5.763, 3.507, 0.515], [0.729, 1.913, 0.674], [2.134, 6.787, 0.168], [1.368, 5.099, 6.584], [11.245, 7.152, 1.39], [2.124, 9.077, 9.583], [3.779, 1.492, 1.332], [7.593, 0.872, 3.294]]}}, "structure_relaxed_by_dft": {"cubic_cell_side_angstrom": 11.562, "positions_angstrom": {"Al": [[8.139, 4.62, 2.271], [10.584, 4.097, 8.469], [8.439, 1.309, 7.599], [4.913, 6.469, 11.184]], "O": [[8.284, 6.383, 1.52], [4.088, 9.598, 6.463], [7.557, 10.893, 3.844], [0.719, 3.514, 0.69], [1.108, 4.28, 5.192], [9.5, 5.393, 8.192], [8.359, 6.506, 10.418], [2.535, 0.992, 9.328], [5.203, 3.438, 5.957], [4.698, 0.471, 0.419], [1.254, 10.362, 10.02], [6.475, 2.258, 11.278], [8.478, 0.599, 9.128], [2.997, 4.927, 6.78], [4.68, 3.871, 8.506], [8.431, 5.546, 3.76], [8.339, 8.711, 0.451], [3.58, 6.296, 0.634], [1.266, 7.083, 1.523], [6.727, 1.957, 4.154], [9.823, 0.147, 6.718], [10.769, 5.781, 0.623], [10.82, 4.004, 10.167], [8.334, 9.534, 9.376], [9.892, 9.986, 4.723], [6.994, 0.819, 1.783], [6.615, 4.134, 1.671], [9.908, 2.451, 7.679], [4.842, 6.441, 9.429], [4.664, 1.004, 5.359], [2.266, 8.097, 10.843], [3.607, 9.485, 9.094], [0.125, 0.545, 8.397], [6.066, 9.382, 8.138], [0.853, 6.649, 6.45], [1.369, 5.625, 10.844], [4.3, 2.986, 1.012], [3.181, 2.298, 7.192], [10.862, 9.007, 6.944], [4.123, 1.065, 2.828], [11.075, 1.385, 1.621], [6.205, 7.356, 0.23], [2.292, 2.044, 4.366], [7.001, 11.174, 11.0], [8.194, 8.313, 3.544], [4.657, 0.087, 8.061], [9.545, 10.189, 2.185], [9.648, 10.788, 11.173], [7.785, 7.371, 7.991], [2.185, 1.356, 1.108], [2.308, 11.388, 6.971], [10.899, 8.529, 0.586], [9.121, 1.299, 3.38], [11.284, 2.766, 3.729], [0.4, 1.233, 10.818], [9.383, 3.479, 1.984], [1.365, 8.317, 8.367], [1.587, 9.089, 5.797], [2.838, 10.977, 4.453], [7.029, 1.613, 6.706], [5.523, 4.673, 10.927], [0.548, 4.315, 7.714], [7.023, 4.964, 8.737], [8.285, 9.656, 6.775], [0.357, 1.788, 6.029], [10.434, 7.192, 2.82]], "Si": [[0.893, 2.735, 4.807], [8.373, 10.954, 10.159], [1.088, 0.363, 9.685], [9.777, 10.03, 6.316], [0.1, 4.704, 11.318], [10.192, 2.273, 2.651], [5.939, 2.014, 5.578], [10.992, 1.277, 7.189], [5.511, 4.994, 9.26], [3.224, 0.844, 7.875], [4.002, 3.685, 7.049], [6.304, 0.744, 0.322], [2.711, 10.231, 5.878], [8.226, 6.064, 8.841], [7.775, 7.242, 0.173], [7.598, 8.952, 8.071], [4.622, 10.007, 7.951], [9.674, 9.583, 0.695], [8.847, 6.917, 3.06], [3.452, 0.91, 4.266], [0.758, 8.212, 6.883], [8.77, 9.846, 3.558], [5.757, 3.494, 0.503], [0.716, 1.899, 0.68], [2.135, 6.755, 0.18], [1.363, 5.089, 6.581], [11.227, 7.141, 1.4], [2.124, 9.06, 9.583], [3.77, 1.476, 1.314], [7.565, 0.871, 3.283]]}}, "run_times": ["melt and quench on the learned potential PET-MAD-S 1.6 (with VASP's single points, to correct its pressure), 6 runs (98 to 103 atoms): 4,566 to 10,377 s each on 4 vCPUs (AMD EPYC).", "r²SCAN+rVV10 relaxation in VASP, 6 runs (98 to 103 atoms): 283 to 410 s each on 16 vCPUs (AMD EPYC).", "r²SCAN response to a field in VASP, 4 runs (98 to 103 atoms): 972 to 3,811 s each on 16 vCPUs (AMD EPYC).", "r²SCAN response to a field in VASP (again, by damped steps, as the Born charges had missed their sum rule), 4 runs (98 to 103 atoms): 1,854 to 3,002 s each on 16 vCPUs (AMD EPYC).", "r²SCAN+rVV10 force constants in VASP, 4 runs (98 to 103 atoms): 431 to 641 s each on 16 vCPUs (AMD EPYC, Intel Xeon).", "r²SCAN+rVV10 elastic constants in VASP, 6 runs (98 to 103 atoms): 645 to 1,342 s each on 16 vCPUs (AMD EPYC).", "HSE06 levels in VASP, 4 runs (98 to 103 atoms): 143 to 332 s each on 16 vCPUs (AMD EPYC).", "r²SCAN optical spectrum in VASP, 4 runs (98 to 103 atoms): 437 to 675 s each on 16 vCPUs (AMD EPYC)."]}